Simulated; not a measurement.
{"formula": "Y12Co6Ni", "space_group": "Im-3", "property": "relaxed structure and formation energy", "method": {"name": "r²SCAN", "program": "dft", "known_error": "On magnetic metals in our tests, it missed measured formation enthalpies by 0.08 eV per atom and volumes by 2% on average. Its competing phases and elements may have used any of our builds. Put on one zero, their energies agreed within 0.13 meV per atom in nine of ten, but about one magnetic run in fifty ended in another state."}, "notes": ["A learned potential took the relaxation's first steps, and DFT finished it. No distortion of lower symmetry was looked for, except any that an order of spins or orbitals brings, so the crystal may be unstable against one.", "The hull is built from a list of measured and predicted phases of these elements, in the same method. Most of those were relaxed by a learned potential and then loosely by DFT, which in a few left the potential's cell as it was.", "In our tests the cohesive energies of 22 transition metals missed by 0.4 eV per atom on average, and a compound carries its elements' errors in proportion.", "The states at the Fermi level are averaged over about 0.1 eV.", "The formation energy is relative to hcp Y (ferromagnetic in r²SCAN, unlike the real metal; the moments lower that metal by about 40 meV per Y atom), ferromagnetic fcc Co (lower in r²SCAN than its usual form) and ferromagnetic fcc Ni.", "Our list of phases has no other structure of this formula, so none was compared.", "r²SCAN puts the magnetic metals Cr, Fe and Co too low in energy beside many of their compounds, so one that has been made can seem unstable, most of all where that element is among its competing phases. In our tests, the formation energies of CoSb, Co₂P, Zr₂Co, HfCo₂, FeGe, FeSi and Cr₃Si lay about 0.1 to 0.2 eV per atom above measured ones, but those of Pt's alloys with Cr or Fe (CrPt₃, FePt, FePt₃ and Fe₃Pt) lay about as far below.", "r²SCAN can give a metal moments that are too large, or that the real one lacks, and can choose the wrong order."], "values": {"formation_energy_eV_per_atom": -0.023, "energy_above_hull_meV_per_atom": 94, "cohesive_energy_eV_per_atom": 4.36, "band_gap_eV": 0.0, "states_at_fermi_level_per_eV_per_atom": 0.81, "unenhanced_sommerfeld_coefficient_mJ_per_K2_per_mol_of_atoms": 1.9, "density_g_per_cm3": 5.5, "volume_Å3_per_atom": 23.49, "magnetic_order": "ferrimagnetic", "kind_of_order_is_decided_in_this_method": true, "net_moment_μB_per_formula_unit": 0.23, "dimensions_of_bonding": 3, "is_polar": false, "nearest_neighbours_Å": {"Co–Co": 2.16, "Y–Co": 2.72, "Y–Ni": 3.41}, "neighbours": {"Y": "4 Co (1 at 2.72, 2 at 2.88 and 1 at 3.48 Å), 1 Ni at 3.41 Å and 9 Y (8 at 3.56 and 1 at 3.67 Å)", "Co": "1 Co at 2.16 Å and 8 Y (2 at 2.72, 4 at 2.88 and 2 at 3.48 Å)", "Ni": "12 Y at 3.41 Å [icosahedron]"}, "lowest_mixture_of_other_formulas": [{"formula": "YCo", "space_group": "R-3m", "share_of_atoms": 0.632, "formation_energy_eV_per_atom": -0.116, "structure_is_from": "the Materials Project"}, {"formula": "Y3Ni", "space_group": "Pnma", "share_of_atoms": 0.21, "formation_energy_eV_per_atom": -0.206, "structure_is_from": "the Materials Project"}, {"formula": "Y", "share_of_atoms": 0.158}], "energy_above_that_mixture_meV_per_atom": 94}, "structure": {"cell": {"a": 9.629}, "sites": [["Y", "24g", 0, 0.1903, 0.2984], ["Co", "12e", 0.1124, 0, 0.5], ["Ni", "2a", 0, 0, 0]], "relaxed_in": "r²SCAN", "before_relaxation": {"source": "a calculated one from the Alexandria database", "space_group": "Im-3", "cell": {"a": 9.604}, "sites": [["Y", "24g", 0, 0.1935, 0.299], ["Co", "12e", 0.1134, 0, 0.5], ["Ni", "2a", 0, 0, 0]]}}, "run_times": {"relaxation_and_ground_state": ["The learned potential PET-OMat, first guess at the structure, which DFT may not use (19 atoms): 11 s on 4 vCPUs (AMD EPYC).", "r²SCAN single point, 2 runs (19 atoms): 26 s (5×5×5 k-mesh, light settings) and 43 s (3×3×3 k-mesh, spin-polarised) on 4 vCPUs (Intel Xeon).", "r²SCAN single point, 8 runs (spin-polarised): from 15 s (19 atoms, 5×5×5 k-mesh, light settings) to 3.1 min (38 atoms, 108 k-points) on 16 vCPUs, summing to 8.1 min.", "r²SCAN relaxation, 3 runs (5 steps): from 14 s (19 atoms, 5×5×5 k-mesh) to 3.1 min (38 atoms, 54 k-points, spin-polarised) on 16 vCPUs (Intel Xeon), summing to 4.2 min.", "r²SCAN single point (19 atoms, 5×5×5 k-mesh, spin-polarised, light settings): 6.0 min on 16 vCPUs (Intel Xeon).", "r²SCAN single point with band energies, 3 runs (19 atoms, 6×6×6 k-mesh, spin-polarised): from 19 s (bands at 19 k-points) to 46 s (bands at 50 k-points) on 16 vCPUs, summing to 92 s.", "Together these used 5.4 vCPU-hours."]}}